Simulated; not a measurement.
{"formula": "Tl2AgScCl6", "space_group": "R-3", "property": "spin–orbit splittings at the band edges", "method": {"name": "r²SCAN with spin–orbit coupling", "program": "dft", "known_error": "In our tests on 11 semiconductors with no atom heavier than tellurium, r²SCAN's split-off energies were typically 5% under the measured ones (in Carrier and Wei, arXiv:cond-mat/0403409), while its gaps are usually too narrow, and its spin splittings have had only one test against measurement (Sakano et al., arXiv:1205.3005)."}, "notes": ["The bands, and so the gap, were made self-consistent with spin–orbit coupling, with no atom moved.", "The crystal has an inversion, which with time reversal keeps every level twofold, so no band's spins are split.", "Coordinates of k are in the reciprocal axes of the conventional cell.", "The remaining notes are on the crystal's structure and ground state.", "r²SCAN+rVV10 puts Cu's and Ag's filled d levels too high, so such a compound's gap is typically 1 to 2 eV too narrow, and can close.", "With spin–orbit coupling a gap in r²SCAN+rVV10 is usually too narrow, so it needn't be nearer the real one than the gap without."], "structure": {"cell": {"a": 7.311, "c": 16.948}, "sites": [["Tl", "6c", 0, 0, 0.2483], ["Ag", "3a", 0, 0, 0], ["Sc", "3b", 0, 0, 0.5], ["Cl", "18f", 0.0204, 0.4452, 0.25]], "relaxed_in": "r²SCAN+rVV10", "starting_structure": "a calculated one from the Open Quantum Materials Database"}, "values": {"r²SCAN_gap_without_the_coupling_eV": 3.42, "r²SCAN_gap_with_the_coupling_eV": 3.31, "valence_top_at": "zone-boundary point k = (0.5, 0, 0.5)", "conduction_bottom_at": "zone-boundary point k = (0, 0, 1.5)", "valence_spin_splitting_meV": 0, "valence_spin_splitting_coefficient_α_eV_Å": 0, "conduction_spin_splitting_meV": 0, "conduction_spin_splitting_coefficient_α_eV_Å": 0}, "ground_state": {"method": "r²SCAN+rVV10", "program": "dft", "energy_above_hull_meV_per_atom": 5, "magnetic_order": "none"}, "notes_on_the_results": {"notes": ["Without the coupling, the conduction edge at the zone-boundary point k = (0, 0, 1.5) has three levels within 220 meV. With it, the second pair of levels there lies 276 meV higher than the first, and the third 302 meV higher. The closest fit to one threefold level has a split-off energy of 167 meV. That doesn't count as a value, since the fit misses one of the levels by 34 meV.", "Without the coupling, the valence edge isn't a threefold level that lies clear of the other bands, so it gets no split-off energy.", "The remaining notes are on the crystal's structure and ground state.", "The crystal lies 5 meV per atom above another structure of this formula, one from Alexandria in space group P2_1/c."]}, "run_times": {"this_property": ["r²SCAN single point, 2 runs (10 atoms): 9 s (50 k-points) and 15 s (162 k-points) on 4 vCPUs (Intel Xeon).", "r²SCAN single point with band energies, 2 runs (10 atoms, 50 k-points): 9 s (bands at 10 k-points) and 14 s (bands at 41 k-points) on 4 vCPUs (Intel Xeon).", "r²SCAN+SOC single point with band energies (10 atoms, 50 k-points, with a search for the band edges over many further k-points): 13 s on 16 vCPUs (Intel Xeon).", "Together these used 6.6 vCPU-minutes."]}}